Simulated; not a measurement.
{"formula": "CsYPtTe3", "space_group": "P2_1/m", "property": "Bader charges", "method": {"name": "r²SCAN+rVV10, with Bader's analysis of the density", "program": "our DFT code", "known_error": "In our tests on over 100 crystals, our DFT code's and VASP's mean charges of an element differed by 0.01 e in the median, and by about 0.3 e at most, in perchlorates, where our DFT code's match a calculation with all the electrons."}, "notes": ["Sites are numbered by element in the order of the structure's list, and are given only where an element's atoms differ by 0.05 e or more.", "A Bader charge is not an oxidation state: in a salt it's usually smaller, and in an alloy it also counts how the atoms share the space.", "Our own script averages the atoms' charges, and gives any maximum of the density on a bond between two like atoms of a non-metal or metalloid to those atoms.", "Electrons between the atoms, as in an electride, count as an atom's unless the density has a maximum there.", "The values leave out spin–orbit coupling."], "caution": "The crystal's structure or ground state is in some doubt; see the notes after the results.", "values": {"mean_charges_e": {"Cs": 0.77, "Y": 1.82, "Pt": -0.68, "Te": -0.64}, "charges_of_unlike_sites_e": {"Te1": -0.97, "Te2": -0.02, "Te3": -0.92}, "mean_basin_volumes_Å3": {"Cs": 39.9, "Y": 16.3, "Pt": 23.5, "Te": 41.8}}, "structure": {"cell": {"a": 9.537, "b": 4.603, "c": 10.45, "beta": 115.49}, "sites": [["Cs", "2e", 0.0338, 0.25, 0.2913], ["Y", "2e", 0.4286, 0.25, 0.1331], ["Pt", "2e", 0.4971, 0.25, 0.6544], ["Te", "2e", 0.3232, 0.25, 0.805], ["Te", "2e", 0.6315, 0.25, 0.4801], ["Te", "2e", 0.7879, 0.25, 0.8905]], "relaxed_in": "r²SCAN+rVV10", "starting_structure": "a calculated one from the Open Quantum Materials Database"}, "ground_state": {"method": "r²SCAN+rVV10", "program": "our DFT code", "energy_above_hull_meV_per_atom": 83, "magnetic_order": "none"}, "notes_on_the_results": {"notes": ["The remaining notes are on the crystal's structure and ground state.", "The ground state's bands, in r²SCAN+rVV10, touch or overlap only slightly, and that functional can close a real gap."]}, "run_times": {"this_property": ["Our DFT code, r²SCAN+rVV10 single point with Bader charges (12 atoms, 240 k-points): 21 s on 16 vCPUs (Intel Xeon)."]}}